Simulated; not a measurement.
{"formula": "NaNiGaF6", "space_group": "P4_2nm", "property": "altermagnetism and spin splitting", "method": {"name": "r²SCAN+U (U = 2.4 eV on Ni)", "program": "dft", "known_error": "Its classing of a given order agreed with a second analysis for all 137 antiferromagnets in our tests, so it is as sure as the calculated order and structure."}, "notes": ["These values belong to the calculated collinear order, which may well not be the real one, and another order would have others.", "In the calculated order, spins are opposed in half of the Ni–Ni pairs at 4.76 Å and in half at 5.73 Å. The real crystal's pattern can be another.", "The remaining notes are on the crystal's structure and ground state.", "In our tests on five chlorides and bromides, the gap in r²SCAN with a U was up to 1.5 eV too narrow. We have tested no fluoride, whose gap may be several eV too narrow.", "r²SCAN+U can choose the wrong magnetic order, or give one to a crystal that really has none."], "structure": {"cell": {"a": 4.758, "c": 9.274}, "sites": [["Na", "2a", 0, 0, 0], ["Ni", "2a", 0, 0, 0.3296], ["Ga", "2a", 0, 0, 0.6662], ["F", "4c", 0.1787, 0.1787, 0.5065], ["F", "4c", 0.2013, 0.2013, 0.8102], ["F", "4c", 0.2178, 0.2178, 0.1782]], "relaxed_in": "r²SCAN+U (U = 2.4 eV on Ni)", "starting_structure": "a calculated one from the Alexandria database"}, "values": {"is_altermagnet": false, "largest_spin_moment_within_a_sphere_μB": 1.77, "best_other_order_less_best_altermagnet_meV_per_magnetic_atom": -0.8}, "ground_state": {"method": "r²SCAN+U", "program": "dft", "energy_above_hull_meV_per_atom": 14, "magnetic_order": "antiferromagnetic"}, "notes_on_the_results": {"notes": ["It isn't an altermagnet, since a translation takes one spin's atoms to the other's, which makes the two spins' bands the same at every k-point. Of the orders that were searched, the best altermagnet lies 0.8 meV per Ni higher."]}}